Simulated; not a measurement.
{"formula": "Ca2Ta2O7", "space_group": "C2/m", "property": "point defect", "of": {"defect": "interstitial O"}, "method": {"name": "HSE06 supercell at one k-point, with the atoms held where r²SCAN left them after a search in PBEsol, and corrected for its size", "program": "VASP 6.6.1, with our DFT code for the band gap and the permittivities, and pydefect 0.10.1 for the correction"}, "notes": ["Charges from +2 to −2 were calculated, in a supercell of 66 atoms whose images lie 9.7 Å apart. There, at one mean-value k-point, away from Γ, VASP relaxed 16 defect structures with PBEsol, and then, with r²SCAN, the best at each charge that the defect held. A relaxation stops, often at its first step in the second functional, once it is predicted to gain under 4 meV more in the first or 8 meV in the second, and that gain is counted. One that runs out of steps may have up to 50 meV left. The size correction (after Kumagai and Oba) uses a static permittivity of 6.7 to 14.2 by axis.", "Each charge's spin was chosen at a k-point that splits degenerate levels, and in PBEsol unless another came close there, so a higher one may be the true one. Only its likeliest places were calculated, so a lower one may have been missed. Only the nearest neighbours are listed, so longer bonds may be left out.", "The remaining notes are on the crystal's structure and ground state.", "In a wide-gap oxide of Ti, V, Nb, Ta, Mo or W, the gap in r²SCAN is typically 0 to 15% below the measured edge of absorption, by our tests."], "caution": "Some of these results are doubtful; see the notes after them.", "values": {"host_band_gap_eV": 6.25, "stable_charges": [2, 1, 0, -1, -2], "transition_levels": [{"charges": "+2/+1", "above_valence_band_eV": 0.32, "below_conduction_band_eV": 5.93}, {"charges": "+1/0", "above_valence_band_eV": 0.95, "below_conduction_band_eV": 5.3}, {"charges": "0/-1", "above_valence_band_eV": 3.38, "below_conduction_band_eV": 2.87}, {"charges": "-1/-2", "above_valence_band_eV": 3.42, "below_conduction_band_eV": 2.83}]}, "structure": {"cell": {"a": 6.709, "b": 9.698, "c": 5.514, "beta": 100.68}, "sites": [["Ca", "4g", 0, 0.3122, 0], ["Ta", "4i", 0.255, 0, 0.3906], ["O", "2c", 0, 0, 0.5], ["O", "4i", 0.4345, 0, 0.707], ["O", "8j", 0.2265, 0.1588, 0.2055]], "relaxed_in": "r²SCAN", "starting_structure": "a calculated one from the Alexandria database"}, "ground_state": {"method": "r²SCAN", "program": "our DFT code", "energy_above_hull_meV_per_atom": 58, "magnetic_order": "none"}, "notes_on_the_results": {"notes": ["VASP then ran HSE06 on five of the defect's structures and on the perfect cell, with the atoms held. Those are the states that were stable in r²SCAN or might become so, and the hybrid hasn't tested any other charge. The valence-band top is the perfect cell's highest level, moved by r²SCAN's step from its k-point to the true top, and the gap of 6.2 eV is HSE06's by our DFT code. These values leave out spin–orbit coupling, which narrows the ground state's gap by 0.05 eV.", "As the Fermi level rises through the gap, the defect's charge goes from +2 to +1, then 0, then −1, then −2. (+2/+1) lies 0.32 eV above the valence-band top and 5.93 eV below the conduction-band bottom. (+1/0) lies 0.95 eV above the valence-band top and 5.30 eV below the conduction-band bottom. (0/−1) lies 3.38 eV above the valence-band top and 2.87 eV below the conduction-band bottom. (−1/−2) lies 3.42 eV above the valence-band top and 2.83 eV below the conduction-band bottom.", "Counting from the valence-band top, the study from r²SCAN's energies, in the same gap, has (+2/+1) at 0.12 eV; (+1/0) at 0.93 eV; (0/−1) at 3.09 eV; (−1/−2) at 3.32 eV.", "At a charge of −2, it has 2 Ta at 2.13 Å, and 2 O atoms have moved 0.8 to 0.9 Å away from it. At a charge of −1, with one unpaired electron and 92% of the atoms' spin on two O, it has 1 Ta at 2.03 Å, 1 O at 2.11 Å and 2 Ca at 2.42 to 2.47 Å, and one O atom has moved 1.2 Å away from it. At a charge of 0, it has 1 O at 1.53 Å, and one O atom has moved 0.9 Å away from it. At a charge of +1, with one unpaired electron and 93% of the atoms' spin on two O, it has 1 O at 1.40 Å. At a charge of +2, it has 2 O at 1.46 to 1.49 Å.", "At a charge of +1, HSE06 leaves a force of 2.0 eV/Å, net of any in the perfect cell, on an atom, so that state might gain up to some tenths of an eV by relaxing.", "The charge −1 is stable by only 0.02 eV, which is within this method's error, so it may not be stable at all. In the study in r²SCAN, the last hole at a charge of +2 is bound hardly more deeply, if at all, than one that traps itself in the perfect crystal, which gains 0.75 eV with its self-interaction avoided. So it may belong or pass to the host, and that charge may not be stable. In such a compound of Ta, HSE06's gap may be too wide as well as too narrow, and the levels' depths err with it.", "The remaining notes are on the crystal's structure and ground state.", "The crystal lies 58 meV per atom above another structure of this formula, one built by analogy with a form of Ca₂Nb₂O₇, in space group P2_1.", "Another structure of this formula, a measured one (COD 1001177) in space group Fd-3m, lies 42 meV per atom below the crystal."], "on_the_method": {"known_error": "This sort of defect wasn't checked systematically, but donors' levels deeper than 0.1 eV were 0.3 eV from measured ones on average, and anion vacancies' 0.5 eV."}}, "run_times": {"this_property": ["Our DFT code, r²SCAN single point (11 atoms, 60 k-points): 6 s on 4 vCPUs (AMD EPYC).", "Our DFT code, HSE06 single point with band energies (11 atoms, 30 k-points, bands at 7 k-points): 57 s on 16 vCPUs (AMD EPYC).", "Our DFT code, r²SCAN single point with band energies (11 atoms, 135 k-points, bands at 4 k-points): 7 s on 4 vCPUs (AMD EPYC).", "Our DFT code, r²SCAN DFPT Γ-point phonons, permittivity and Born charges with their ground state (11 atoms, 60 k-points, further k-points of its own for the field's response): 20 s on 16 vCPUs (AMD EPYC).", "pydefect, finite-size charge corrections, 19 runs: 2 to 3 s each on 4 vCPUs, summing to 46 s.", "Its runs, timed or not, include those on the perfect crystal, and the semilocal search for the defect's structures."]}}